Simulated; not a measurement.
{"formula": "Sc5ZrN4", "space_group": "C2/m", "property": "electric field gradients and quadrupole couplings", "method": {"name": "r²SCAN", "program": "dft", "known_error": "In our tests on 74 crystals, 83 quadrupole couplings of various elements lay typically 10% from the measured ones, and within 25% four times in five, though small ones can be far off."}, "notes": ["The gradients are for atoms at rest. Vzz is the tensor's principal value of largest size. A coupling is the size of eQVzz/h, for the isotope's tabulated quadrupole moment Q (Stone, IAEA, INDC(NDS)-0833, 2021). A site's number counts its element's sites in the structure's order."], "caution": "Some of these results are doubtful; see the notes after them.", "structure": {"cell": {"a": 13.951, "b": 3.214, "c": 6.481, "beta": 103.47}, "sites": [["Sc", "2a", 0, 0, 0], ["Sc", "4i", 0.3332, 0, 0.6497], ["Sc", "4i", 0.3372, 0, 0.1848], ["Zr", "2c", 0, 0, 0.5], ["N", "4i", 0.1686, 0, 0.5874], ["N", "4i", 0.4996, 0, 0.2467]], "relaxed_in": "r²SCAN", "starting_structure": "a calculated one from the Alexandria database"}, "values": {"sites": {"Sc1": {"Vzz_1e21_V_per_m2": 4.9, "asymmetry": 0.09, "Vzz_axis": "at 89° to its shortest bond (to N)", "isotope": "45Sc", "quadrupole_coupling_size_MHz": 26.0, "highest_NQR_line_MHz": 5.58}, "Sc2": {"Vzz_1e21_V_per_m2": -2.61, "asymmetry": 0.27, "Vzz_axis": "towards a neighbouring N", "isotope": "45Sc", "quadrupole_coupling_size_MHz": 13.9, "highest_NQR_line_MHz": 2.95}, "Sc3": {"Vzz_1e21_V_per_m2": 0.23, "asymmetry": 0.15, "Vzz_axis": "towards a neighbouring N", "isotope": "45Sc", "quadrupole_coupling_size_MHz": 1.24, "highest_NQR_line_MHz": 0.265}, "Zr": {"Vzz_1e21_V_per_m2": -1.39, "asymmetry": 0.09, "isotope": "91Zr", "quadrupole_coupling_size_MHz": 5.93, "highest_NQR_line_MHz": 1.78}, "N1": {"Vzz_1e21_V_per_m2": 0.53, "asymmetry": 0.18, "isotope": "14N", "quadrupole_coupling_size_MHz": 0.261, "highest_NQR_line_MHz": 0.207}, "N2": {"Vzz_1e21_V_per_m2": -0.07, "asymmetry": 0.78, "isotope": "14N", "quadrupole_coupling_size_MHz": 0.033, "highest_NQR_line_MHz": 0.032}}}, "ground_state": {"method": "r²SCAN", "program": "dft", "energy_above_hull_meV_per_atom": 58, "magnetic_order": "none"}, "notes_on_the_results": {"notes": ["At Sc3, a coarser mesh of k-points changes the gradient by 7%.", "At Zr, N1 and N2, a coarser mesh of k-points may change the gradient by up to a quarter, or by 0.04 × 10²¹ V/m² where it is small."]}, "run_times": {"this_property": ["r²SCAN single point with electric field gradients, 2 runs (10 atoms): 14 s (1,440 k-points) and 26 s (3,000 k-points) on 16 vCPUs (AMD EPYC)."]}}